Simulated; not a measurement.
{"formula": "Y2FeZnC", "space_group": "P4/mmm", "property": "altermagnetism and spin splitting", "method": {"name": "r²SCAN", "program": "dft", "known_error": "Its classing of a given order agreed with a second analysis for all 137 antiferromagnets in our tests, so it is as sure as the calculated order and structure."}, "notes": ["In the calculated order, spins are opposed in all of the Fe–Fe pairs at 3.72 Å and in none at 4.97 Å. The real crystal's pattern can be another.", "The remaining notes are on the crystal's structure and ground state.", "r²SCAN can give a metal moments that are too large, or that the real one lacks, and can choose the wrong order."], "values": {"is_altermagnet": false, "largest_spin_moment_within_a_sphere_μB": 1.91}, "structure": {"cell": {"a": 4.969, "c": 3.722}, "sites": [["Y", "2e", 0, 0.5, 0.5], ["Fe", "1a", 0, 0, 0], ["Zn", "1c", 0.5, 0.5, 0], ["C", "1b", 0, 0, 0.5]], "relaxed_in": "r²SCAN", "starting_structure": "a calculated one from the Alexandria database"}, "ground_state": {"method": "r²SCAN", "program": "dft", "energy_above_hull_meV_per_atom": 0, "magnetic_order": "antiferromagnetic"}, "notes_on_the_results": {"notes": ["It isn't an altermagnet, since a translation takes one spin's atoms to the other's, which makes the two spins' bands the same at every k-point. None of the orders that were searched is one."]}}